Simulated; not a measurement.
{"material": "amorphous SiO₂/largely crystalline HfO₂ with an oxide layer of 50% In and 50% Mo", "family": "dipole layers between amorphous silica and largely crystalline hafnia", "design": {"dopant": "Mo", "codopant": "In", "share": 50}, "added_cations_1e14_per_cm2": {"In": 3.63, "Mo": 3.63}, "method": "Learned potentials made this structure. NEP89 quenched the two films, and PET-MAD relaxed them, and then, with every mass set to 25 u, melted the middle of the stack at 5000 K, held it at 3200 K for 4.5 ps, cooled it to 1400 K in 9 ps and then to 100 K, and relaxed it. r²SCAN at 500 eV (PAW, Γ point, dipole correction) then relaxed it for up to 12 steps, towards 0.12 eV/Å. Atoms tagged 0 stayed where the potentials put them, and those tagged 2 moved as one body. The undoped stacks' and crystalline oxides' values were calculated beforehand in the DFT code, with the same PAW files. A threshold shift is the vacuum step of a blank, which is the same stack with a layer of HfO₂, less this stack's.", "check_against_measurements": "This method missed its check: for six elements, differences between mean shifts were 0.32 V off, where 0.25 was allowed and predicting no change gives 0.44. That supports a large change's direction, and not its size. The other quantities are unchecked. No measured shift was compared for In. No measured shift was compared for Mo.", "limits": "There is no silicon channel, gate metal or fixed charge, and the layer was put at the interface by hand. The potentials have no explicit long-range electrostatics. PET-MAD's energies favour large dipoles more than r²SCAN's do, so it probably exaggerates differences between layers. The slab's free faces can set its gap. The melt's height is fixed by an assumed volume for each oxide, which the added thickness mostly repeats.", "note": "This is one small glass. Its step scatters from glass to glass by 0.6 to 1.2 V, depending on the layer, so only the mean of many is a prediction. A state's shares are as the DFT code divides it among the atoms, and another division would give other shares.", "zero_of_the_shifts": "The blank only adds HfO₂ to HfO₂, which should shift nothing, yet its vacuum step lies 0.26 ± 0.05 V from that of the stack with no layer, for an unknown cause. So the zero of these shifts is unsure by about that much, and those from the blank were mostly more negative than the measured ones. This layer's mean shift is negative from the blank and positive from the stack with no layer, so the calculation doesn't show which way it moves a threshold.", "threshold_shift_of_all_cells_V": {"mean": -0.236, "standard_error": 0.079, "cells": 126, "mean_from_the_stack_with_no_layer": 0.022}, "r2SCAN": {"vacuum_step_hafnia_less_silica_eV": 1.537, "slab_gap_eV": 2.294, "highest_filled_state_shares": {"O": 0.95, "Si": 0.0, "Hf": 0.05, "Mo": 0.0, "In": 0.0}, "lowest_empty_state_shares": {"O": 0.39, "Si": 0.0, "Hf": 0.02, "Mo": 0.58, "In": 0.01}, "threshold_shift_V": -2.284, "largest_force_left_eV_per_angstrom": 0.111, "dopants": {"In": {"effective_coordination_number": 4.87, "oxygen_bond_angstrom": 2.125, "share_of_its_oxygens_on_Si": 0.13, "share_of_its_oxygens_on_Hf": 0.6}, "Mo": {"effective_coordination_number": 3.79, "oxygen_bond_angstrom": 1.773, "share_of_its_oxygens_on_Si": 0.06, "share_of_its_oxygens_on_Hf": 0.44}}, "Si_O_Si_bridges": 46, "oxygens_on_one_Si": 3, "O_O_bonds": 0}, "structure_from_the_learned_potentials": {"cell_angstrom": [10.5, 10.5, 30.0], "elements": "O Si Si O Si Si O O O O O O O O Si Si O Si O O Si O Si O O O O O O O O O Si Si Si Si O Si O O O O O O O O O Si Si Si O O Si O Si Si Si O O Si O Si O O O O O O O O Si O O O O Hf O Hf Hf O O Hf O O Hf O O O O O O O O O Hf O O O O Hf Hf O Hf Hf Hf O O Hf O Hf O O Hf Hf Hf O Hf O Hf Hf O Hf O O O O O O O O O O O O Hf O O Hf O O Hf Hf O O Mo O Mo In O O O Mo O O O In O O O In O O O O In O O O O Mo", "tags": "00111101010010011110101010000111100000111001111110000100010111100000100121211221211121122222111212121221122221222221121211111112212111122221121211111111111111111111111111", "positions_angstrom": [[3.792, 8.636, 7.732], [7.759, 6.128, 5.999], [8.842, 0.93, 8.863], [5.304, 9.396, 12.303], [10.358, 8.79, 8.902], [1.924, 9.656, 11.137], [2.529, 9.743, 5.803], [4.052, 5.229, 9.916], [0.84, 8.974, 7.606], [9.69, 7.337, 9.08], [9.82, 1.981, 8.135], [0.315, 0.647, 6.115], [0.626, 9.195, 10.26], [5.934, 2.507, 5.709], [5.158, 8.145, 8.473], [5.78, 0.391, 11.9], [7.777, 5.925, 14.056], [3.145, 1.194, 9.214], [4.619, 1.44, 12.207], [5.305, 6.587, 8.091], [0.3, 0.576, 13.444], [7.894, 6.068, 7.61], [4.852, 5.317, 11.337], [7.062, 10.428, 5.663], [6.55, 3.057, 9.702], [6.581, 5.103, 5.551], [7.075, 1.338, 7.861], [5.059, 8.904, 5.426], [7.426, 7.683, 5.59], [5.039, 8.305, 10.044], [1.873, 8.157, 15.16], [6.116, 0.479, 10.276], [7.453, 4.15, 10.572], [0.003, 4.905, 6.138], [1.467, 10.311, 6.888], [2.9, 5.617, 5.932], [6.392, 8.9, 7.731], [5.436, 4.038, 6.016], [4.347, 4.017, 12.107], [4.628, 6.719, 12.108], [8.642, 1.293, 10.365], [0.161, 3.307, 5.985], [8.515, 2.015, 5.812], [8.038, 3.317, 11.824], [2.842, 8.444, 11.677], [9.761, 1.555, 12.697], [3.029, 2.403, 10.334], [8.387, 1.748, 11.943], [6.011, 1.641, 9.175], [7.073, 1.446, 6.242], [10.377, 5.223, 7.737], [4.625, 1.343, 8.44], [3.629, 8.592, 6.096], [8.67, 4.851, 9.752], [6.535, 8.962, 6.092], [9.963, 1.967, 6.515], [4.356, 5.309, 8.356], [2.426, 2.612, 13.121], [9.2, 5.596, 5.417], [3.511, 2.618, 11.969], [2.98, 10.39, 10.148], [4.452, 8.227, 11.559], [9.136, 9.894, 8.602], [1.372, 5.433, 5.464], [4.016, 4.548, 5.345], [2.956, 5.472, 7.558], [5.168, 4.098, 7.632], [2.117, 0.875, 7.962], [9.531, 8.831, 19.126], [3.246, 7.139, 5.524], [9.157, 5.873, 8.59], [7.197, 0.847, 12.553], [4.256, 7.397, 24.655], [7.206, 6.17, 17.149], [0.758, 10.211, 24.61], [6.086, 10.096, 20.467], [5.695, 3.227, 18.545], [0.758, 3.592, 23.12], [4.258, 8.843, 23.133], [1.605, 4.721, 15.668], [6.01, 5.006, 22.638], [2.506, 4.955, 20.526], [5.773, 10.238, 15.293], [4.628, 5.963, 18.554], [4.257, 3.591, 23.122], [3.158, 0.917, 16.272], [0.589, 0.984, 20.742], [6.009, 10.256, 22.648], [0.757, 4.957, 24.595], [7.755, 10.211, 24.609], [7.76, 4.958, 24.595], [2.508, 5.005, 22.639], [7.78, 3.664, 21.022], [9.514, 4.56, 15.969], [2.392, 10.39, 20.529], [7.755, 2.153, 24.651], [9.786, 3.868, 18.869], [7.755, 7.398, 24.654], [7.546, 1.021, 20.267], [6.006, 6.253, 24.225], [5.333, 4.805, 17.085], [4.255, 2.151, 24.653], [0.758, 8.845, 23.135], [0.749, 2.477, 19.344], [0.48, 4.922, 17.416], [2.508, 2.476, 22.838], [9.508, 7.73, 22.843], [7.757, 8.844, 23.134], [9.506, 10.257, 22.653], [8.015, 7.5, 18.618], [6.006, 7.73, 22.842], [2.506, 10.258, 22.651], [9.506, 6.252, 24.225], [9.506, 1.01, 24.234], [2.507, 6.253, 24.225], [0.875, 9.007, 20.959], [9.258, 5.05, 20.44], [0.757, 2.153, 24.65], [9.311, 10.401, 20.455], [6.006, 1.006, 24.232], [4.738, 5.998, 15.635], [0.796, 7.608, 19.34], [3.924, 3.462, 16.524], [4.176, 9.114, 20.848], [0.889, 3.646, 21.028], [1.644, 6.721, 17.592], [8.643, 1.254, 16.0], [9.506, 2.478, 22.84], [4.261, 10.209, 24.607], [7.502, 8.882, 16.941], [4.258, 4.957, 24.595], [5.626, 0.346, 18.071], [2.753, 6.887, 20.164], [2.382, 9.123, 18.802], [4.151, 7.782, 19.067], [9.508, 5.005, 22.638], [6.005, 2.478, 22.839], [7.756, 3.592, 23.121], [2.508, 7.731, 22.843], [4.232, 3.858, 20.969], [6.001, 2.834, 20.427], [2.507, 1.008, 24.233], [0.51, 6.111, 20.611], [0.757, 7.397, 24.654], [10.143, 1.044, 16.726], [6.443, 5.293, 11.029], [0.083, 8.075, 14.555], [2.83, 6.352, 15.842], [9.988, 9.697, 13.852], [7.801, 9.104, 21.068], [2.512, 1.393, 19.132], [5.881, 9.558, 16.827], [0.72, 2.546, 17.061], [0.747, 1.264, 14.831], [0.257, 9.838, 16.576], [2.364, 2.739, 15.238], [1.944, 4.16, 18.74], [9.498, 7.304, 15.648], [6.795, 3.976, 15.762], [4.118, 1.902, 17.893], [0.189, 7.04, 13.237], [4.282, 8.516, 17.024], [6.096, 8.455, 19.102], [9.771, 6.393, 18.365], [2.379, 9.617, 16.709], [1.42, 0.067, 12.365], [7.82, 6.331, 20.146], [9.816, 1.009, 18.555], [4.839, 1.195, 20.507], [7.946, 5.313, 15.628]]}, "structure_after_r2SCAN": {"cell_angstrom": [10.5, 10.5, 30.0], "elements": "O Si Si O Si Si O O O O O O O O Si Si O Si O O Si O Si O O O O O O O O O Si Si Si Si O Si O O O O O O O O O Si Si Si O O Si O Si Si Si O O Si O Si O O O O O O O O Si O O O O Hf O Hf Hf O O Hf O O Hf O O O O O O O O O Hf O O O O Hf Hf O Hf Hf Hf O O Hf O Hf O O Hf Hf Hf O Hf O Hf Hf O Hf O O O O O O O O O O O O Hf O O Hf O O Hf Hf O O Mo O Mo In O O O Mo O O O In O O O In O O O O In O O O O Mo", "tags": "00111101010010011110101010000111100000111001111110000100010111100000100121211221211121122222111212121221122221222221121211111112212111122221121211111111111111111111111111", "positions_angstrom": [[3.792, 8.636, 7.732], [7.759, 6.128, 5.999], [8.836, 0.922, 8.848], [5.337, 9.321, 12.277], [10.35, 8.782, 8.888], [1.982, 9.59, 11.052], [2.529, 9.743, 5.803], [4.06, 5.216, 9.911], [0.84, 8.974, 7.606], [9.666, 7.342, 9.057], [9.82, 1.981, 8.135], [0.315, 0.647, 6.115], [0.651, 9.147, 10.222], [5.934, 2.507, 5.709], [5.158, 8.145, 8.473], [5.788, 0.323, 11.897], [7.948, 5.714, 13.709], [3.158, 1.157, 9.204], [4.601, 1.344, 12.17], [5.305, 6.587, 8.091], [0.317, 0.386, 13.279], [7.894, 6.068, 7.61], [4.886, 5.261, 11.329], [7.062, 10.428, 5.663], [6.566, 3.034, 9.695], [6.581, 5.103, 5.551], [7.075, 1.338, 7.861], [5.059, 8.904, 5.426], [7.426, 7.683, 5.59], [5.064, 8.252, 10.039], [1.975, 7.864, 14.882], [6.11, 0.43, 10.259], [7.484, 4.123, 10.574], [0.003, 4.905, 6.138], [1.467, 10.311, 6.888], [2.9, 5.617, 5.932], [6.392, 8.9, 7.731], [5.436, 4.038, 6.016], [4.445, 3.912, 12.038], [4.646, 6.653, 12.104], [8.61, 1.26, 10.337], [0.161, 3.307, 5.985], [8.515, 2.015, 5.812], [8.059, 3.268, 11.809], [2.867, 8.369, 11.611], [9.788, 1.43, 12.601], [3.039, 2.353, 10.303], [8.393, 1.696, 11.932], [6.008, 1.619, 9.195], [7.073, 1.446, 6.242], [10.377, 5.223, 7.737], [4.625, 1.343, 8.44], [3.629, 8.592, 6.096], [8.687, 4.822, 9.728], [6.535, 8.962, 6.092], [9.963, 1.967, 6.515], [4.356, 5.309, 8.356], [2.415, 2.586, 13.021], [9.2, 5.596, 5.417], [3.534, 2.558, 11.932], [3.043, 10.3, 10.053], [4.478, 8.156, 11.555], [9.142, 9.891, 8.57], [1.372, 5.433, 5.464], [4.016, 4.548, 5.345], [2.956, 5.472, 7.558], [5.168, 4.098, 7.632], [2.117, 0.875, 7.962], [9.592, 8.486, 18.84], [3.246, 7.139, 5.524], [9.157, 5.873, 8.59], [7.197, 0.803, 12.532], [4.278, 6.974, 24.364], [7.314, 5.854, 16.791], [0.78, 9.788, 24.319], [6.122, 9.701, 20.198], [5.823, 2.92, 18.26], [0.78, 3.168, 22.829], [4.28, 8.42, 22.842], [1.721, 4.433, 15.47], [6.032, 4.583, 22.347], [2.513, 4.574, 20.259], [5.824, 9.862, 14.975], [4.694, 5.651, 18.103], [4.279, 3.168, 22.831], [3.239, 0.607, 16.042], [0.613, 0.592, 20.45], [6.032, 9.833, 22.357], [0.779, 4.534, 24.304], [7.778, 9.788, 24.318], [7.782, 4.535, 24.304], [2.53, 4.582, 22.348], [7.824, 3.27, 20.726], [9.628, 4.271, 15.634], [2.418, 10.012, 20.256], [7.777, 1.73, 24.36], [9.825, 3.534, 18.578], [7.777, 6.975, 24.362], [7.591, 0.62, 20.015], [6.029, 5.83, 23.934], [5.473, 4.444, 16.73], [4.278, 1.728, 24.362], [0.78, 8.422, 22.844], [0.768, 2.111, 19.068], [0.541, 4.604, 17.152], [2.53, 2.054, 22.547], [9.53, 7.307, 22.552], [7.78, 8.421, 22.843], [9.528, 9.834, 22.362], [8.082, 7.173, 18.326], [6.029, 7.307, 22.551], [2.529, 9.834, 22.36], [9.529, 5.829, 23.934], [9.528, 0.587, 23.943], [2.529, 5.83, 23.934], [0.924, 8.61, 20.678], [9.281, 4.656, 20.178], [0.78, 1.73, 24.359], [9.332, 10.02, 20.198], [6.029, 0.583, 23.941], [4.823, 5.582, 15.242], [0.841, 7.25, 19.062], [4.053, 3.1, 16.292], [4.211, 8.734, 20.552], [0.894, 3.256, 20.74], [1.733, 6.41, 17.332], [8.702, 0.925, 15.66], [9.529, 2.055, 22.548], [4.284, 9.786, 24.316], [7.561, 8.54, 16.636], [4.281, 4.534, 24.304], [5.734, 0.028, 17.719], [2.827, 6.481, 19.859], [2.421, 8.767, 18.523], [4.184, 7.413, 18.754], [9.53, 4.582, 22.346], [6.028, 2.055, 22.548], [7.778, 3.169, 22.83], [2.53, 7.308, 22.552], [4.248, 3.459, 20.657], [6.031, 2.493, 20.146], [2.529, 0.585, 23.942], [0.548, 5.724, 20.296], [0.78, 6.974, 24.363], [10.16, 0.714, 16.47], [6.468, 5.278, 10.975], [0.199, 7.83, 14.272], [2.966, 6.066, 15.659], [10.072, 9.451, 13.52], [7.832, 8.68, 20.757], [2.522, 1.022, 18.85], [5.936, 9.206, 16.523], [0.748, 2.212, 16.814], [0.82, 0.994, 14.655], [0.304, 9.518, 16.265], [2.416, 2.45, 15.129], [1.982, 3.789, 18.465], [9.624, 7.023, 15.336], [6.926, 3.705, 15.327], [4.2, 1.561, 17.706], [0.32, 6.825, 12.93], [4.308, 8.179, 16.713], [6.125, 8.113, 18.776], [9.838, 6.097, 18.011], [2.429, 9.324, 16.459], [1.508, 0.073, 12.208], [7.871, 5.945, 19.808], [9.794, 0.657, 18.27], [4.887, 0.822, 20.121], [8.079, 5.047, 15.27]]}, "run_times": ["melt and quench of 2 cells with the learned potential PET-MAD, 64 runs (170 atoms): 1,964 to 9,350 s each on 4 vCPUs (AMD EPYC, Intel Xeon).", "r²SCAN relaxation, 128 runs (170 atoms): 116 to 1,309 s each on 16 vCPUs (AMD EPYC, Intel Xeon).", "HSE06 single point, 4 runs (170 atoms): 805 to 995 s each on 16 vCPUs (Intel Xeon)."]}